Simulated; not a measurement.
{"formula": "CaMgSi2P4", "space_group": "I-4", "property": "phonon spectrum", "method": {"name": "harmonic phonons by finite displacements in r²SCAN", "program": "Our DFT code for the forces and phonopy 4.13 for the interpolation, with our own scripts for the force constants and sums", "known_error": "In our tests of r²SCAN, 11 of 136 crystals with a measured structure had an imaginary mode, and in 7 crystals whose lowest mode was at 20i to 73i cm⁻¹, VASP's lay within 9 cm⁻¹ of it."}, "notes": ["The force constants are from frozen waves at 4 distinct wavevectors, on a superlattice that is at least 12 Å across.", "The LO–TO splitting is from Born charges and ε∞ found by perturbation theory in our DFT code with r²SCAN.", "The optical frequencies at Γ are without the shift of the longitudinal modes.", "The zone's boundary is listed only where a wave doubles the cell.", "A negative frequency is an imaginary one.", "Wavevectors q are in the reciprocal axes of the conventional cell.", "The remaining notes are on the crystal's structure and ground state.", "The gap in r²SCAN is typically 20 to 30% too narrow, by our tests."], "caution": "Some of these results are doubtful; see the notes after them.", "structure": {"cell": {"a": 6.256, "c": 8.685}, "sites": [["Ca", "2a", 0, 0, 0], ["Mg", "2c", 0, 0.5, 0.25], ["Si", "2b", 0, 0, 0.5], ["Si", "2d", 0, 0.5, 0.75], ["P", "8g", 0.187, 0.2361, 0.6356]], "relaxed_in": "r²SCAN", "starting_structure": "a calculated one from the Open Quantum Materials Database"}, "values": {"has_imaginary_modes": true, "most_imaginary_frequency_cm-1": -51, "most_imaginary_at": "q = (1/2, 0, 1/2)", "highest_frequency_cm-1": 541, "optical_frequencies_at_gamma_cm-1": [101, 122, 122, 147, 191, 191, 200, 246, 247, 247, 276, 276, 313, 316, 396, 404, 465, 465, 484, 509, 509], "highest_longitudinal_frequency_at_gamma_cm-1": 541, "frequencies_at_zone_boundary_cm-1": {"q = (1/2, 0, 1/2)": [-51, 62, 96, 114, 134, 147, 170, 181, 189, 202, 211, 231, 240, 263, 288, 316, 352, 388, 414, 470, 481, 491, 515, 522], "q = (0, 0, 1)": [-32, -16, -16, 85, 137, 137, 152, 152, 179, 191, 250, 250, 258, 276, 304, 304, 354, 364, 440, 479, 479, 492, 519, 519], "q = (1/2, 1/2, 0)": [25, 61, 70, 94, 128, 142, 153, 162, 202, 209, 242, 243, 263, 266, 294, 297, 350, 379, 419, 468, 482, 493, 508, 519]}, "dispersion_cm-1": {"(ζ, 0, 0)": {"ζ = 0": [0, 0, 0, 101, 122, 123, 147, 191, 193, 200, 246, 247, 259, 276, 291, 313, 316, 396, 404, 465, 478, 484, 510, 541], "ζ = 1/4*": [-35, 45, 91, 102, 111, 145, 158, 182, 185, 192, 216, 245, 262, 273, 282, 318, 333, 394, 408, 466, 477, 487, 511, 537], "ζ = 1/2*": [-61, 63, 74, 117, 133, 154, 163, 173, 190, 201, 209, 226, 256, 259, 287, 317, 355, 385, 418, 473, 478, 490, 513, 528], "ζ = 7/12*": [-63, 63, 70, 107, 132, 143, 158, 169, 196, 214, 220, 230, 251, 256, 286, 315, 358, 380, 423, 476, 479, 490, 514, 525], "ζ = 3/4*": [-57, 50, 63, 78, 127, 143, 149, 157, 197, 212, 230, 246, 256, 273, 281, 310, 359, 371, 433, 479, 481, 490, 516, 521], "ζ = 1": [-32, -16, -16, 85, 137, 137, 152, 152, 179, 191, 250, 250, 258, 276, 304, 304, 354, 364, 440, 479, 479, 492, 519, 519]}, "(ζ, ζ, 0)": {"ζ = 0": [0, 0, 0, 101, 122, 123, 147, 191, 193, 200, 246, 247, 259, 276, 291, 313, 316, 396, 404, 465, 478, 484, 510, 541], "ζ = 1/8*": [37, 40, 48, 98, 113, 138, 152, 186, 191, 195, 230, 248, 261, 266, 292, 317, 325, 394, 407, 466, 478, 485, 510, 538], "ζ = 1/4*": [41, 75, 80, 90, 133, 142, 155, 170, 182, 202, 216, 243, 255, 262, 297, 320, 337, 389, 414, 467, 478, 488, 511, 530], "ζ = 3/8*": [26, 70, 88, 99, 121, 141, 151, 170, 185, 221, 228, 233, 257, 263, 296, 312, 345, 382, 418, 467, 480, 491, 511, 521], "ζ = 1/2": [25, 61, 70, 94, 128, 142, 153, 162, 202, 209, 242, 243, 263, 266, 294, 297, 350, 379, 419, 468, 482, 493, 508, 519]}, "(0, 0, ζ)": {"ζ = 0": [0, 0, 0, 115, 122, 122, 157, 191, 191, 200, 247, 247, 276, 276, 277, 314, 316, 396, 407, 465, 465, 498, 510, 510], "ζ = 1/4*": [36, 36, 43, 104, 116, 116, 147, 188, 188, 206, 248, 248, 275, 283, 283, 305, 321, 392, 414, 468, 468, 497, 510, 510], "ζ = 1/2*": [58, 58, 59, 94, 107, 107, 132, 179, 179, 214, 249, 249, 270, 288, 295, 295, 330, 384, 426, 473, 473, 495, 512, 512], "ζ = 3/4*": [9, 38, 38, 94, 121, 121, 149, 165, 165, 210, 250, 250, 261, 278, 302, 302, 344, 373, 436, 478, 478, 493, 516, 516], "ζ = 1": [-32, -16, -16, 85, 137, 137, 152, 152, 179, 191, 250, 250, 258, 276, 304, 304, 354, 364, 440, 479, 479, 492, 519, 519]}}, "density_of_states": {"bin_width_cm-1": 40, "percent_of_modes": [1, 6, 7, 12, 8, 10, 11, 8, 4, 4, 4, 6, 12, 2], "percent_imaginary": 3.3}, "mean_frequency_cm-1": null, "zero_point_energy_meV_per_atom": null, "vibrational_entropy_J_per_K_mol_atoms": null, "isochoric_heat_capacity_J_per_K_mol_atoms": null}, "ground_state": {"method": "r²SCAN", "program": "our DFT code", "energy_above_hull_meV_per_atom": 65, "magnetic_order": "none"}, "notes_on_the_results": {"notes": ["There are imaginary modes at 2 of the 4 wavevectors that were calculated. The lowest calculated mode is 51i cm⁻¹ at q = (1/2, 0, 1/2). It has 61% of its kinetic energy on Ca and 31% on P. Ca moves furthest. So the crystal would distort at 0 K, unless zero-point motion prevents it. Heat can make such a structure stable, which harmonic phonons can't show. The interpolation between the waves goes down to 64i cm⁻¹, which may be its own error.", "The sums over the modes don't count as values, since they need every mode to be real. With every imaginary mode, which is 3.3% of all, taken as a real one of the same size, the sums over the zone give a mean frequency of 270 cm⁻¹, a zero-point energy of 50.2 meV per atom, and at 298 K an entropy of 25.6 and a heat capacity of 21.1 J/(K·mol of atoms). The lowest gap in the spectrum runs from 396 to 404 cm⁻¹.", "The dispersion's lines are in the reciprocal axes of the conventional cell, and run from Γ up to the wave that doubles the primitive cell. A point with * is interpolated, which is least sure for the lowest branches, and can make a real mode imaginary. At ζ = 0 the longitudinal modes have their shift for that direction. A mode with * that lies below the lowest calculated one may be the interpolation's own error. Here the interpolation may well make the lowest modes too soft."]}, "run_times": {"this_property": ["Our DFT code, r²SCAN single point, 15 runs (8 atoms, 128 k-points): 17 to 32 s each on 4 vCPUs (Intel Xeon), summing to 6.8 min.", "Our DFT code, r²SCAN single point, 44 runs (16 atoms, 64 k-points): 5 to 27 s each on 16 vCPUs, summing to 10 min.", "Our DFT code, r²SCAN DFPT permittivity and Born charges with their ground state (8 atoms, 108 k-points, further k-points of its own for the field's response): 8 s on 16 vCPUs (AMD EPYC).", "phonopy, phonon spectrum and thermal properties from given force constants (8 atoms): 3 s on 4 vCPUs (Intel Xeon).", "phonopy, phonon density of states from given force constants (8 atoms): 3 s on 4 vCPUs (Intel Xeon).", "phonopy, phonon dispersion from given force constants (8 atoms): 1 s on 4 vCPUs (AMD EPYC).", "Together these used 3.2 vCPU-hours."]}}